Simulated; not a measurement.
{"formula": "Tl4CdF6", "space_group": "R-3c", "property": "relaxed structure and formation energy", "method": {"name": "r²SCAN", "program": "our DFT code", "known_error": "On oxides and halides in our tests, it missed measured formation enthalpies by 0.07 eV per atom and volumes by 1% on average. Its competing phases and elements may have used any of our builds. Put on one zero, their energies agreed within 0.13 meV per atom in nine of ten, but about one magnetic run in fifty ended in another state."}, "notes": ["A learned potential took the relaxation's first steps, and DFT finished it. No distortion of lower symmetry was looked for, except any that an order of spins or orbitals brings, so the crystal may be unstable against one.", "The values with spin–orbit coupling rest on a further run, with no atom moved. All the others leave it out. In our tests on six compounds, our DFT code and VASP differed by 0.01 eV per atom on average in the coupling's effect on the formation energy.", "The hull is built from a list of measured and predicted phases of these elements, in the same method. Most of those were relaxed by a learned potential and then loosely by DFT, which in a few left the potential's cell as it was.", "Without spin–orbit coupling, which lowers free atoms of Tl, Pb, Bi and Po, the cohesive energy is too high.", "A label such as Tl1 counts that element's sites, in the structure's order.", "The formation energy is relative to hcp Tl, hcp Cd and F₂ molecules.", "Our list of phases has no other structure of this formula, so none was compared.", "Without spin–orbit coupling, the gap in r²SCAN of a halide of Tl or Pb is typically about 10% too narrow.", "With spin–orbit coupling a gap in r²SCAN is usually too narrow, so it needn't be nearer the real one than the gap without."], "values": {"formation_energy_eV_per_atom": -2.012, "energy_above_hull_meV_per_atom": 42, "cohesive_energy_eV_per_atom": 3.35, "band_gap_eV": 3.71, "gap_is_direct": false, "least_direct_gap_eV": 3.76, "density_g_per_cm3": 8.06, "volume_Å3_per_atom": 19.54, "magnetic_order": "none", "formation_energy_with_spin_orbit_eV_per_atom": -1.941, "band_gap_with_spin_orbit_eV": 3.51, "least_direct_gap_with_spin_orbit_eV": 3.53, "dimensions_of_bonding": 3, "is_polar": false, "nearest_neighbours_Å": {"Cd–F": 2.24, "Tl–F": 2.73}, "neighbours": {"Tl1": "6 F at 2.73 Å [distorted TlF₆ trigonal prism]", "Tl2": "8 F (4 at 2.84, 2 at 2.88 and 2 at 3.07 Å)", "Cd": "6 F at 2.24 Å [CdF₆ octahedron]", "F": "1 Cd at 2.24 Å and 5 Tl at 2.73 to 3.07 Å"}, "shortest_distances_of_other_pairs_Å": {"Tl–Cd": 3.32, "Tl–Tl": 3.79}, "lowest_mixture_of_other_formulas": [{"formula": "TlF", "space_group": "Pbcm", "share_of_atoms": 0.545, "formation_energy_eV_per_atom": -1.882, "structure_is_from": "the Materials Project"}, {"formula": "TlCdF3", "space_group": "Pbam", "share_of_atoms": 0.455, "formation_energy_eV_per_atom": -2.26, "structure_is_from": "the Materials Project"}], "energy_above_that_mixture_meV_per_atom": 42}, "structure": {"cell": {"a": 10.587, "c": 13.289}, "sites": [["Tl", "6a", 0, 0, 0.25], ["Tl", "18e", 0.3579, 0, 0.25], ["Cd", "6b", 0, 0, 0], ["F", "36f", 0.0258, 0.1841, 0.4021]], "relaxed_in": "r²SCAN", "before_relaxation": {"source": "a calculated one from the Alexandria database", "space_group": "R-3c", "cell": {"a": 10.897, "c": 13.411}, "sites": [["Tl", "6a", 0, 0, 0.25], ["Tl", "18e", 0.3537, 0, 0.25], ["Cd", "6b", 0, 0, 0], ["F", "36f", 0.031, 0.1847, 0.4014]]}}, "notes_on_the_results": {"notes": ["Through its 6 F, Tl1 shares faces with 2 Cd, edges with 9 Tl, and corners with 6 Tl (Tl–F–Tl 170°). Through its 8 F, Tl2 shares faces with 4 Tl and 2 Cd, edges with 7 Tl, and corners with 6 Tl and 2 Cd. Through its 6 F, Cd shares faces with 8 Tl, and corners with 6 Tl.", "The relaxed crystal is itself among the listed phases, one from Alexandria.", "No moments survive from a start with parallel spins.", "The band gap is indirect, from Γ to a point near k = (0.25, 0, 0.25). At their nearest, the two edges' k-points lie 0.21 Å⁻¹ apart. The least direct gap lies at Γ. Here k is in the reciprocal axes of the conventional cell."]}, "run_times": {"relaxation_and_ground_state": ["The learned potential PET-MAD, first guess at the structure, which DFT may not use (22 atoms): 15 s on 4 vCPUs (AMD EPYC).", "Our DFT code, r²SCAN single point, 2 runs (22 atoms, 3×3×3 k-mesh): 10 s and 25 s (spin-polarised) on 4 vCPUs (Intel Xeon).", "Our DFT code, r²SCAN relaxation, 2 runs (22 atoms): 7 s (108 k-points, 2 steps) and 10 s (3×3×3 k-mesh, 6 steps) on 16 vCPUs (Intel Xeon).", "Our DFT code, r²SCAN single point with band energies, 2 runs (22 atoms, 3×3×3 k-mesh): 6 s (bands at 24 k-points) and 7 s (bands at 20 k-points) on 16 vCPUs (Intel Xeon).", "Our DFT code, r²SCAN+SOC single point with band energies, 2 runs (22 atoms, 3×3×3 k-mesh): 24 s (bands at 8 k-points) and 26 s (with a search for the band edges over many further k-points) on 16 vCPUs (Intel Xeon).", "Together these used 25 vCPU-minutes."]}}